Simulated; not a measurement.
{"formula": "Co2CrV3(PO4)6", "space_group": "P1", "property": "band gap and magnetic moments under pressure", "method": {"name": "r²SCAN+U (U = 2.3 eV on Co, 1 eV on Cr and 1 eV on V), from cells of slightly less and more volume with the shape and atoms relaxed, at 0 K", "program": "dft", "known_error": "In our tests of r²SCAN on nine mostly stiff crystals without moments, the gap's dE/d ln V was on average 1.0 eV from the measured one and its dE/dP 7 meV per GPa, though a soft crystal's error per GPa can be many times that, and those tests say nothing of a magnet's slopes."}, "notes": ["The remaining notes are on the crystal's structure and ground state.", "In our tests on oxides, the gap in r²SCAN with a U missed measured ones by 0.5 eV on average, and was about as often too wide as too narrow.", "r²SCAN+U can choose the wrong magnetic order, or give one to a crystal that really has none.", "With a U, an order of the d orbitals can distort a crystal far more than it really does."], "caution": "Some of these results are doubtful; see the notes after them.", "values": {"gap_slope_with_pressure_meV_per_GPa": null, "gap_slope_with_log_volume_eV": null, "least_direct_gap_slope_with_log_volume_eV": null, "log_moment_slope_with_log_volume": null, "hydrostatic_bulk_modulus_GPa": null}, "structure": {"cell": {"a": 8.381, "b": 8.392, "c": 8.415, "alpha": 60.81, "beta": 60.95, "gamma": 60.89}, "sites": [["Co", "1a", 0, 0, 0], ["Co", "1a", 0.4988, 0.4998, 0.5009], ["Cr", "1a", 0.6392, 0.6405, 0.6405], ["V", "1a", 0.1438, 0.1434, 0.1432], ["V", "1a", 0.3571, 0.3606, 0.3603], ["V", "1a", 0.8562, 0.8569, 0.856], ["P", "1a", 0.0401, 0.4581, 0.752], ["P", "1a", 0.2498, 0.9581, 0.5438], ["P", "1a", 0.4574, 0.7504, 0.04], ["P", "1a", 0.5426, 0.2503, 0.9562], ["P", "1a", 0.7505, 0.0396, 0.457], ["P", "1a", 0.9556, 0.5438, 0.2509], ["O", "1a", 0.0008, 0.383, 0.1821], ["O", "1a", 0.0601, 0.2586, 0.9155], ["O", "1a", 0.0848, 0.9397, 0.7412], ["O", "1a", 0.1132, 0.5079, 0.3151], ["O", "1a", 0.1812, 0.0032, 0.3828], ["O", "1a", 0.2383, 0.4485, 0.5938], ["O", "1a", 0.2583, 0.9133, 0.0629], ["O", "1a", 0.3111, 0.1165, 0.5104], ["O", "1a", 0.3808, 0.1815, 0.9999], ["O", "1a", 0.4093, 0.7602, 0.5559], ["O", "1a", 0.4484, 0.589, 0.2375], ["O", "1a", 0.4912, 0.6905, 0.8819], ["O", "1a", 0.5069, 0.3093, 0.1152], ["O", "1a", 0.5529, 0.4108, 0.759], ["O", "1a", 0.5904, 0.2374, 0.4469], ["O", "1a", 0.6169, 0.8211, 0.997], ["O", "1a", 0.69, 0.8816, 0.4903], ["O", "1a", 0.7411, 0.086, 0.935], ["O", "1a", 0.7577, 0.555, 0.4104], ["O", "1a", 0.8209, 0.995, 0.6171], ["O", "1a", 0.8817, 0.4934, 0.6906], ["O", "1a", 0.915, 0.0605, 0.2591], ["O", "1a", 0.938, 0.7422, 0.0867], ["O", "1a", 0.9954, 0.6176, 0.8237]], "relaxed_in": "r²SCAN+U (U = 2.3 eV on Co, 1 eV on Cr and 1 eV on V)", "starting_structure": "a calculated one from the Materials Project"}, "ground_state": {"method": "r²SCAN+U", "program": "dft", "energy_above_hull_meV_per_atom": 10, "band_gap_eV": 0.31, "magnetic_order": "ferromagnetic", "kind_of_order_is_decided_in_this_method": false}, "notes_on_the_results": {"notes": ["Those differ slightly, which adds to the error of any difference between the runs, and can by itself fail a check.", "Under pressure the cell's shape doesn't follow smoothly, so the numbers that follow may be far off, and don't count as results. With 1% less and more volume (steps of 0.01 in ln V), and the shape and atoms relaxed, in the same magnetic order, the pressure changes by +1.67 and −1.57 GPa, which is a bulk modulus of 162 GPa. Each 1% of volume changes a by 0.40%, b by 0.60% and c by 0.17%, and the angles too. The r²SCAN+U gap changes by −11 meV when squeezed and by +16 meV when stretched. Those make no single slope. The squeezed side alone gives a dE/d ln V of 1.08 eV and the stretched side 1.63, and neither counts as a result. The least direct gap changes by −12 meV when squeezed and by +19 meV when stretched. Those make no single slope. The squeezed side alone gives a dE/d ln V of 1.16 eV and the stretched side 1.88, and neither counts as a result. The integral of the spin density's size, which is 0.38 μB per atom, changes by −0.07% when squeezed and by +0.08% when stretched, so d ln m/d ln V is 0.07. The net moment doesn't change.", "The remaining notes are on the crystal's structure and ground state.", "The crystal's structure is within 0.1 Å of space group R3.", "The crystal's relaxation began in space group R3 with 36 atoms in the primitive cell, and didn't keep that symmetry.", "The magnetic order is undecided, since the lowest states are too close to rank with confidence."]}, "run_times": {"this_property": ["r²SCAN+U relaxation in a fixed cell, 9 runs (36 atoms, 5×5×5 k-mesh, spin-polarised): from 3.9 min (1 step) to 40 min (7 steps) on 16 vCPUs, summing to 3.2 h.", "r²SCAN+U relaxation in a fixed cell, with its SCF unconverged, 2 runs (36 atoms, 5×5×5 k-mesh, spin-polarised): 20 min and 85 min (8 steps) on 16 vCPUs (AMD EPYC).", "r²SCAN+U relaxation in a fixed cell, 2 runs (36 atoms, 5×5×5 k-mesh, spin-polarised): 90 min (12 steps) and 3.4 h (22 steps) on 32 vCPUs.", "r²SCAN+U single point with band energies, 3 runs (36 atoms, 5×5×5 k-mesh, spin-polarised): from 2.5 min (bands at 51 k-points) to 4.4 min (bands at 52 k-points) on 16 vCPUs, summing to 11 min.", "Together these used 240 vCPU-hours."]}}